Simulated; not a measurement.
{"formula": "CuCrZrSe4", "space_group": "Imma", "property": "relaxed structure and formation energy", "method": {"name": "r²SCAN", "program": "dft", "known_error": "On compounds other than oxides and halides in our tests, it missed measured formation enthalpies by 0.06 eV per atom and volumes by 1.6% on average. Its competing phases and elements may have used any of our builds. Put on one zero, their energies agreed within 0.13 meV per atom in nine of ten, but about one magnetic run in fifty ended in another state."}, "notes": ["A learned potential took the relaxation's first steps, and DFT finished it. No distortion of lower symmetry was looked for, except any that an order of spins or orbitals brings, so the crystal may be unstable against one.", "The hull is built from a list of measured and predicted phases of these elements, in the same method. Most of those were relaxed by a learned potential and then loosely by DFT, which in a few left the potential's cell as it was.", "In our tests the cohesive energies of 22 transition metals missed by 0.4 eV per atom on average, and a compound carries its elements' errors in proportion.", "A label such as Se1 counts that element's sites, in the structure's order.", "Our list of phases has no other structure of this formula, so none was compared.", "The relaxed crystal is itself among the listed phases, one from the Materials Project.", "Its gap is called direct or indirect in the zone of the magnetic cell, which is twice as large as the crystal's primitive cell and folds its bands.", "r²SCAN can choose the wrong magnetic order, or give one to a crystal that really has none."], "caution": "Some of these results are doubtful; see the notes after them.", "structure": {"cell": {"a": 7.565, "b": 7.607, "c": 10.658}, "sites": [["Cu", "4e", 0, 0.25, 0.6206], ["Cr", "4a", 0, 0, 0], ["Zr", "4c", 0.25, 0.25, 0.25], ["Se", "8h", 0, -0.0004, 0.7577], ["Se", "8i", 0.2306, 0.25, 0.9985]], "relaxed_in": "r²SCAN", "before_relaxation": {"source": "a calculated one from the Materials Project", "space_group": "Imma", "cell": {"a": 7.533, "b": 7.689, "c": 10.744}, "sites": [["Cu", "4e", 0, 0.25, 0.6236], ["Cr", "4a", 0, 0, 0], ["Zr", "4c", 0.25, 0.25, 0.25], ["Se", "8h", 0, 0.0008, 0.7595], ["Se", "8i", 0.2304, 0.25, 0.9987]]}}, "values": {"formation_energy_eV_per_atom": -1.021, "energy_above_hull_meV_per_atom": 9, "cohesive_energy_eV_per_atom": 4.33, "band_gap_eV": 0.07, "gap_is_direct": true, "least_direct_gap_eV": 0.07, "density_g_per_cm3": 5.66, "volume_Å3_per_atom": 21.9, "magnetic_order": "antiferromagnetic", "kind_of_order_is_decided_in_this_method": true, "net_moment_μB_per_formula_unit": 0.0, "dimensions_of_bonding": 3, "is_polar": false, "nearest_neighbours_Å": {"Cu–Se": 2.4, "Cr–Se": 2.58, "Zr–Se": 2.68}, "neighbours": {"Cu": "4 Se at 2.40 Å [CuSe₄ tetrahedron, angles 105 to 116°]", "Cr": "6 Se at 2.58 Å [CrSe₆ octahedron, angles 85 to 95°]", "Zr": "6 Se at 2.68 Å [ZrSe₆ octahedron, angles 86 to 94°]", "Se1": "1 Cu at 2.40 Å, 1 Cr at 2.58 Å and 2 Zr at 2.68 Å", "Se2": "1 Cu at 2.40 Å, 2 Cr at 2.58 Å and 1 Zr at 2.68 Å"}, "shortest_distances_of_other_pairs_Å": {"Cr–Zr": 3.78, "Zr–Zr": 3.78, "Cr–Cr": 3.8}, "lowest_mixture_of_other_formulas": [{"formula": "CuCr2Se4", "space_group": "Fd-3m", "share_of_atoms": 0.5, "formation_energy_eV_per_atom": -0.709, "structure_is_from": "the Materials Project"}, {"formula": "ZrSe2", "space_group": "P-3m1", "share_of_atoms": 0.429, "formation_energy_eV_per_atom": -1.577, "structure_is_from": "the Materials Project"}, {"formula": "Cu", "share_of_atoms": 0.071}], "energy_above_that_mixture_meV_per_atom": 9}, "notes_on_the_results": {"notes": ["Through its 4 Se, Cu shares corners with 6 Cr and 6 Zr. Through its 6 Se, Cr shares edges with 2 Cr and 4 Zr, and corners with 6 Cu. Through its 6 Se, Zr shares edges with 4 Cr and 2 Zr, and corners with 6 Cu.", "The formation energy is relative to fcc Cu, antiferromagnetic bcc Cr, ω-Zr (lower in r²SCAN than its usual form) and trigonal Se.", "Calculated moments can open a gap as narrow as this crystal's in one that is really a metal, as r²SCAN's do in TaSe₂, though a real gap may also be wider."]}, "run_times": {"relaxation_and_ground_state": ["The learned potential PET-OMat, first guess at the structure, which DFT may not use (14 atoms): 9 s on 4 vCPUs (AMD EPYC).", "r²SCAN single point, 2 runs (14 atoms): 16 s (3×3×3 k-mesh, spin-polarised) and 18 s (5×5×5 k-mesh, light settings) on 4 vCPUs (AMD EPYC).", "r²SCAN single point, 10 runs (spin-polarised): from 10 s (14 atoms, 128 k-points, light settings) to 47 s (28 atoms, 150 k-points) on 16 vCPUs (AMD EPYC), summing to 4.3 min.", "r²SCAN relaxation (14 atoms, 5×5×5 k-mesh, spin-polarised, 5 steps): 25 s on 16 vCPUs (AMD EPYC).", "r²SCAN single point with band energies, 3 runs (28 atoms, 150 k-points, spin-polarised): from 49 s (bands at 4 k-points) to 2.2 min (bands at 102 k-points) on 16 vCPUs (AMD EPYC), summing to 4.0 min.", "Together these used 2.4 vCPU-hours."]}}